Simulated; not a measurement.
{"formula": "Ba2Cu2O5", "space_group": "Pna2_1", "property": "Seebeck coefficient against doping and temperature", "of": {"carriers": "electrons"}, "method": {"name": "Boltzmann equation at a constant relaxation time, on HSE06's bands with spin–orbit coupling, as our own script fitted them to its levels and r²SCAN's", "program": "The DFT code and BoltzTraP2 26.3.1", "known_error": "In our only tests with gaps over 1 eV in r²SCAN, on three oxides and TiCoSb, whose gaps reach 2.2 eV, it fell short of all 14 measured coefficients, typically by a third."}, "notes": ["BoltzTraP2 interpolated the bands from 119 k-points that symmetry leaves distinct, and misses further points near the edges by about 1 meV.", "Each mass is that of one parabolic band with as many electrons and the same conductivity or Seebeck coefficient.", "While one sign of carrier conducts, the coefficient depends on how the relaxation time changes with energy, and not on its length. The second set of values has scattering in proportion to the density of states, which in doped crystals missed measurements by more, nearly always falling short, and sometimes had the wrong sign.", "Doping only moves the Fermi level in the static crystal's bands, which is crude at 10²¹ per cm³. Phonon drag and polarons are left out, and whether the crystal can be so doped or so heated isn't calculated.", "The remaining notes are on the crystal's structure and ground state.", "In our tests on oxides and fluorides of Cu or Ag that is beyond divalent, the gap in r²SCAN was typically 45 to 65% narrower than HSE06's, which may itself be too wide."], "caution": "Some of these results are doubtful; see the notes after them.", "values": {"net_doping_per_cm3": [1e+18, 1e+19, 1e+20, 1e+21], "seebeck_coefficient_microvolt_per_K": {"300 K": [-715, -516, -318, -125], "600 K": [-772, -573, -375, -178], "900 K": [-810, -611, -413, -217]}, "seebeck_coefficient_with_scattering_by_density_of_states_microvolt_per_K": {"300 K": [-682, -484, -288, -102], "600 K": [-762, -564, -366, -178], "900 K": [-819, -620, -423, -232]}, "seebeck_coefficient_by_axis_microvolt_per_K": {"a": {"300 K": [-722, -524, -326, -131], "600 K": [-780, -582, -383, -186], "900 K": [-819, -621, -422, -226]}, "b": {"300 K": [-697, -499, -301, -103], "600 K": [-734, -536, -337, -131], "900 K": [-751, -552, -353, -147]}, "c": {"300 K": [-662, -463, -264, -77], "600 K": [-743, -544, -347, -160], "900 K": [-781, -583, -385, -189]}}, "conductivity_over_relaxation_time_1e18_per_ohm_m_s": {"300 K": [0.0053, 0.053, 0.53, 4.8], "600 K": [0.0041, 0.041, 0.41, 3.7], "900 K": [0.0034, 0.034, 0.34, 3.2]}, "conductivity_over_relaxation_time_by_axis_1e18_per_ohm_m_s": {"a": {"300 K": [0.012, 0.12, 1.2, 12], "600 K": [0.01, 0.1, 0.99, 9.2], "900 K": [0.0087, 0.087, 0.87, 8.3]}, "b": {"300 K": [0.003, 0.03, 0.29, 2.4], "600 K": [0.0019, 0.019, 0.18, 1.5], "900 K": [0.0013, 0.013, 0.12, 1.0]}, "c": {"300 K": [0.00075, 0.0074, 0.071, 0.43], "600 K": [0.00041, 0.0041, 0.04, 0.33], "900 K": [0.0003, 0.003, 0.03, 0.27]}}, "fermi_level_above_the_conduction_band_bottom_eV": {"300 K": [-0.16, -0.1, -0.04, 0.04], "600 K": [-0.37, -0.25, -0.13, 0.01], "900 K": [-0.59, -0.41, -0.23, -0.04]}, "conductivity_mass_in_electron_masses": {"300 K": [5.3, 5.3, 5.3, 5.8], "600 K": [6.9, 6.9, 7.0, 7.6], "900 K": [8.2, 8.2, 8.3, 8.8]}, "seebeck_mass_in_electron_masses": {"300 K": [5.6, 5.5, 5.5, 4.7], "600 K": [4.3, 4.3, 4.3, 3.9], "900 K": [3.9, 3.9, 3.8, 3.7]}, "highest_power_factor_over_relaxation_time_1e10_W_per_m_K2_s": {"300 K": 8.4, "600 K": 12, "900 K": 15}, "doping_at_that_power_factor_per_cm3": {"300 K": 5e+20, "600 K": 9e+20, "900 K": 1e+21}, "seebeck_coefficient_at_that_power_factor_microvolt_per_K": {"300 K": -175, "600 K": -187, "900 K": -217}, "gap_of_these_bands_eV": 2.54}, "structure": {"cell": {"a": 10.596, "b": 4.125, "c": 13.91}, "sites": [["Ba", "4a", 0.0434, 0.1818, 0], ["Ba", "4a", 0.2088, 0.171, 0.3227], ["Cu", "4a", 0.0126, 0.3406, 0.708], ["Cu", "4a", 0.2346, 0.1569, 0.6188], ["O", "4a", 0.044, 0.6642, 0.331], ["O", "4a", 0.0819, 0.3274, 0.5865], ["O", "4a", 0.1255, 0.4425, 0.1624], ["O", "4a", 0.164, 0.1617, 0.7405], ["O", "4a", 0.2085, 0.672, 0.9964]], "relaxed_in": "r²SCAN", "starting_structure": "a calculated one from the Materials Project"}, "ground_state": {"method": "r²SCAN", "program": "dft", "energy_above_hull_meV_per_atom": 28, "magnetic_order": "none"}, "notes_on_the_results": {"notes": ["The electrons are so heavy that they may hop rather than move in bands, which the calculation assumes.", "The bands are r²SCAN's, corrected by a fit to HSE06's own levels at 46 k-points. Near the edges the fit misses a point that is left out of it by about 10 meV, on average.", "The bands have a gap of 2.54 eV, against a gap of 1.32 eV in r²SCAN with spin–orbit coupling.", "Within 0.3 eV of their bottom, the conduction bands have minima at Γ (one valley), at the zone-boundary point k = (0, 0, 0.5) (one valley, 0.01 eV higher) and at the zone-boundary point k = (0.5, 0, 0.5) (one valley, 0.18 eV higher). Here k is in the reciprocal axes of the conventional cell. Near the valence band's top the fit misses one of HSE06's own levels by 98 meV. Valleys with a barrier of under 15 meV between them count as one.", "The values without an axis are for grains of all orientations side by side. It can conduct under 5% as well along c as it does at best, so the coefficient there is of little use.", "The highest power factor is sought among the dopings of 10¹⁷ to 10²¹ per cm³ that give the coefficient the carriers' own sign, and leave the Fermi level within 0.5 eV of the gap. At 900 K it is still rising at one of those limits.", "The remaining notes are on the crystal's structure and ground state.", "Learned potentials relaxed some other structures of this formula and put them higher, and DFT didn't calculate them, so one may still be lower."]}, "run_times": {"this_property": ["r²SCAN+SOC single point with band energies, 7 runs (36 atoms, 20 k-points): from 95 s (bands at 4 k-points) to 5.5 min (bands at 36 k-points) on 16 vCPUs (Intel Xeon), summing to 21 min.", "Gaussian-process model of a hybrid's correction to the bands, 4 runs: 1 to 3 s each on 4 vCPUs, summing to 9 s.", "HSE06+SOC single point with band energies, 7 runs (36 atoms, 6 k-points, bands at 6 k-points, light settings): 5.9 to 11 min each on 32 vCPUs (Intel Xeon), summing to 55 min.", "BoltzTraP2, band interpolation and Boltzmann transport (36 atoms, 72 bands, 119 irreducible k-points): 7 s on 4 vCPUs (AMD EPYC).", "BoltzTraP2, band interpolation and search for valleys (36 atoms, 72 bands, 119 irreducible k-points): 4 s on 4 vCPUs (AMD EPYC).", "Together these used 35 vCPU-hours."]}}